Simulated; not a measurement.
{"formula": "Mg14ZrMn", "space_group": "Amm2", "property": "relaxed structure and formation energy", "method": {"name": "r²SCAN", "program": "dft", "known_error": "On magnetic metals in our tests, it missed measured formation enthalpies by 0.08 eV per atom and volumes by 2% on average. Its competing phases and elements may have used any of our builds. Put on one zero, their energies agreed within 0.13 meV per atom in nine of ten, but about one magnetic run in fifty ended in another state."}, "notes": ["A learned potential took the relaxation's first steps, and DFT finished it. No distortion of lower symmetry was looked for, except any that an order of spins or orbitals brings, so the crystal may be unstable against one.", "The hull is built from a list of measured and predicted phases of these elements, in the same method. Most of those were relaxed by a learned potential and then loosely by DFT, which in a few left the potential's cell as it was.", "In our tests the cohesive energies of 22 transition metals missed by 0.4 eV per atom on average, and a compound carries its elements' errors in proportion.", "The states at the Fermi level are averaged over about 0.1 eV.", "A label such as Mg1 counts that element's sites, in the structure's order.", "The formation energy is relative to hcp Mg, ω-Zr (lower in r²SCAN than its usual form) and antiferromagnetic δ-Mn (lower in r²SCAN than its usual form).", "The relaxed crystal is itself among the listed phases, one from the Materials Project.", "r²SCAN can give a metal moments that are too large, or that the real one lacks, and can choose the wrong order."], "values": {"formation_energy_eV_per_atom": 0.035, "energy_above_hull_meV_per_atom": 52, "cohesive_energy_eV_per_atom": 2.02, "band_gap_eV": 0.0, "states_at_fermi_level_per_eV_per_atom": 0.4, "unenhanced_sommerfeld_coefficient_mJ_per_K2_per_mol_of_atoms": 0.94, "density_g_per_cm3": 2.29, "volume_Å3_per_atom": 22.01, "magnetic_order": "antiferromagnetic", "kind_of_order_is_decided_in_this_method": true, "net_moment_μB_per_formula_unit": 0.0, "dimensions_of_bonding": 3, "is_polar": true, "nearest_neighbours_Å": {"Mg–Mn": 3.04, "Mg–Mg": 3.07, "Mg–Zr": 3.1}, "neighbours": {"Mg1, Mg2 and Mg5": "12 Mg at 3.10 to 3.22 Å [anticuboctahedron]", "Mg3": "11 Mg at 3.11 to 3.21 Å and 1 Zr at 3.11 Å [anticuboctahedron]", "Mg4": "1 Mn at 3.04 Å and 11 Mg at 3.08 to 3.24 Å [anticuboctahedron]", "Mg6": "8 Mg at 3.07 to 3.18 Å, 2 Mn at 3.08 and 3.29 Å and 2 Zr at 3.17 and 3.20 Å [anticuboctahedron]", "Mg7": "1 Mn at 3.07 Å, 10 Mg at 3.07 to 3.24 Å and 1 Zr at 3.10 Å [anticuboctahedron]", "Zr": "10 Mg at 3.10 to 3.20 Å and 2 Mn at 3.13 Å [anticuboctahedron]", "Mn": "10 Mg at 3.04 to 3.29 Å and 2 Zr at 3.13 Å [anticuboctahedron]"}, "lowest_mixture_of_other_formulas": [{"formula": "Mg", "share_of_atoms": 0.844}, {"formula": "ZrMn2", "space_group": "P6_3/mmc", "share_of_atoms": 0.094, "formation_energy_eV_per_atom": -0.171, "structure_is_from": "the Materials Project"}, {"formula": "MgZr", "space_group": "P4/nmm", "share_of_atoms": 0.062, "formation_energy_eV_per_atom": -0.023, "structure_is_from": "OQMD"}], "energy_above_that_mixture_meV_per_atom": 52}, "structure": {"cell": {"a": 10.135, "b": 6.259, "c": 11.102}, "sites": [["Mg", "2a", 0, 0, 0.0006], ["Mg", "2a", 0, 0, 0.5], ["Mg", "4c", 0.2481, 0, 0.6642], ["Mg", "4c", 0.2606, 0, 0.1605], ["Mg", "4d", 0, 0.2476, 0.2503], ["Mg", "4e", 0.5, 0.2457, 0.7544], ["Mg", "8f", 0.2541, 0.2506, 0.9164], ["Zr", "2b", 0.5, 0, 0.5046], ["Mn", "2b", 0.5, 0, 0.9949]], "relaxed_in": "r²SCAN", "before_relaxation": {"source": "a calculated one from the Alexandria database", "space_group": "Amm2", "cell": {"a": 10.182, "b": 6.268, "c": 11.081}, "sites": [["Mg", "2a", 0, 0, 0], ["Mg", "2a", 0, 0, 0.4993], ["Mg", "4c", 0.2497, 0, 0.6643], ["Mg", "4c", 0.2647, 0, 0.1595], ["Mg", "4d", 0, 0.2478, 0.2499], ["Mg", "4e", 0.5, 0.2445, 0.7553], ["Mg", "8f", 0.2577, 0.2496, 0.9175], ["Zr", "2b", 0.5, 0, 0.506], ["Mn", "2b", 0.5, 0, 0.9961]]}}, "notes_on_the_results": {"notes": ["Another structure of this formula, one from the Materials Project in space group P-6m2, lies 10 meV per atom above the crystal."]}, "run_times": {"relaxation_and_ground_state": ["The learned potential PET-OMat, first guess at the structure, which DFT may not use (16 atoms): 10 s on 4 vCPUs (AMD EPYC).", "r²SCAN single point (16 atoms, 32 k-points, spin-polarised): 38 s on 4 vCPUs (Intel Xeon).", "r²SCAN single point, 10 runs (spin-polarised): from 12 s (16 atoms, 128 k-points, light settings) to 2.6 min (32 atoms, 324 k-points) on 16 vCPUs, summing to 8.1 min.", "r²SCAN relaxation, 2 runs (spin-polarised): 17 s (16 atoms, 120 k-points, 5 steps) and 38 s (32 atoms, 72 k-points, 4 steps) on 16 vCPUs.", "r²SCAN single point with band energies (32 atoms, 324 k-points, bands at 73 k-points, spin-polarised): 2.1 min on 16 vCPUs (AMD EPYC).", "Together these used 3.0 vCPU-hours."]}}